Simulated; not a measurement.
{"formula": "Ba3Ca2Bi4", "space_group": "C2/m", "property": "relaxed structure and formation energy", "method": {"name": "r²SCAN+rVV10", "program": "dft"}, "notes": ["A learned potential took the relaxation's first steps, and DFT finished it. No distortion of lower symmetry was looked for, except any that an order of spins or orbitals brings, so the crystal may be unstable against one.", "The hull is built from a list of measured and predicted phases of these elements, in the same method. Most of those were relaxed by a learned potential and then loosely by DFT, which in a few left the potential's cell as it was.", "Without spin–orbit coupling, which lowers free atoms of Tl, Pb, Bi and Po, the cohesive energy is too high.", "A label such as Ba1 counts that element's sites, in the structure's order.", "The formation energy is relative to bcc Ba, fcc Ca and rhombohedral Bi.", "Our list of phases has no other structure of this formula, so none was compared."], "caution": "Some of these results are doubtful; see the notes after them.", "structure": {"cell": {"a": 18.268, "b": 5.332, "c": 7.804, "beta": 108.86}, "sites": [["Ba", "2a", 0, 0, 0], ["Ba", "4i", 0.1372, 0, 0.5707], ["Ca", "4i", 0.3304, 0, 0.9946], ["Bi", "4i", 0.2147, 0, 0.2169], ["Bi", "4i", 0.4974, 0, 0.6932]], "relaxed_in": "r²SCAN+rVV10", "before_relaxation": {"source": "a calculated one from the Alexandria database", "space_group": "C2/m", "cell": {"a": 18.476, "b": 5.369, "c": 7.945, "beta": 108.65}, "sites": [["Ba", "2a", 0, 0, 0], ["Ba", "4i", 0.1371, 0, 0.5706], ["Ca", "4i", 0.3304, 0, 0.9966], ["Bi", "4i", 0.2146, 0, 0.2184], ["Bi", "4i", 0.4975, 0, 0.694]]}}, "values": {"formation_energy_eV_per_atom": -1.074, "energy_above_hull_meV_per_atom": 70, "cohesive_energy_eV_per_atom": 3.44, "band_gap_eV": 0.0, "states_at_fermi_level_per_eV_per_atom": 0.25, "unenhanced_sommerfeld_coefficient_mJ_per_K2_per_mol_of_atoms": 0.58, "density_g_per_cm3": 6.13, "volume_Å3_per_atom": 39.96, "magnetic_order": "none", "formation_energy_with_spin_orbit_eV_per_atom": -1.067, "band_gap_with_spin_orbit_eV": 0.0, "states_at_fermi_level_with_spin_orbit_per_eV_per_atom": 0.25, "dimensions_of_bonding": 3, "is_polar": false, "nearest_neighbours_Å": {"Bi–Bi": 3.05, "Ca–Bi": 3.1, "Ba–Bi": 3.49}, "neighbours": {"Ba1": "6 Bi (4 at 3.57 and 2 at 3.74 Å) and 4 Ca at 4.08 Å", "Ba2": "7 Bi at 3.49 to 4.02 Å and 3 Ca (1 at 3.98 and 2 at 4.20 Å) [1 more Bi at 4.78 Å]", "Ca": "4 Bi (2 at 3.10, 1 at 3.14 and 1 at 3.30 Å), 5 Ba (1 at 3.98, 2 at 4.08 and 2 at 4.20 Å) and 2 Ca at 3.99 Å", "Bi1": "3 Ca (2 at 3.10 and 1 at 3.14 Å) and 4 Ba (1 at 3.49, 1 at 3.74 and 2 at 3.78 Å)", "Bi2": "1 Bi at 3.05 Å, 1 Ca at 3.30 Å and 6 Ba (2 at 3.57, 2 at 3.76 and 2 at 4.02 Å)"}, "lowest_mixture_of_other_formulas": [{"formula": "Ba2Ca3Bi4", "space_group": "P2_1/c", "share_of_atoms": 0.667, "formation_energy_eV_per_atom": -1.124, "structure_is_from": "Alexandria"}, {"formula": "Ba5Bi4", "space_group": "Cmce", "share_of_atoms": 0.333, "formation_energy_eV_per_atom": -1.187, "structure_is_by_analogy": true}], "energy_above_that_mixture_meV_per_atom": 70}, "notes_on_the_results": {"notes": ["The values with spin–orbit coupling rest on a further run, with no atom moved. All the others leave it out. The coupling's change in the states at the Fermi level is only rough, above all near a band's edge, since its tetrahedra aren't corrected for the bands' curvature. The states vary steeply with energy near the Fermi level, so their average can be far from the density at that level itself.", "The states at the Fermi level are averaged over about 0.1 eV. Its bands overlap so little that this average may be what gives it most of them, so they and the Sommerfeld coefficient are only rough.", "No moments survive from a start with parallel spins.", "It has no gap, as the valence and conduction bands overlap, by at least 0.15 eV.", "With spin–orbit coupling it has no gap, as the valence and conduction bands overlap by at least 0.16 eV. Without it there is none, as they overlap by at least 0.15 eV. The two overlaps come from different k-points, so a change in them needn't all be the coupling's."], "on_the_method": {"known_error": "On compounds with a large volume per atom in our tests, it missed measured formation enthalpies by 0.06 eV per atom and volumes by 1.7% on average. Its competing phases and elements may have used any of our builds. Put on one zero, their energies agreed within 0.13 meV per atom in nine of ten, but about one magnetic run in fifty ended in another state."}}, "run_times": {"relaxation_and_ground_state": ["The learned potential PET-MAD, first guess at the structure, which DFT may not use (9 atoms): 12 s on 4 vCPUs (AMD EPYC).", "r²SCAN+rVV10 single point, 2 runs (9 atoms): 14 s (96 k-points, light settings) and 17 s (24 k-points, spin-polarised) on 4 vCPUs (AMD EPYC).", "r²SCAN+rVV10 single point (9 atoms, 96 k-points, spin-polarised, light settings): 10 s on 16 vCPUs (AMD EPYC).", "r²SCAN+rVV10 relaxation, 3 runs (9 atoms): from 18 s (60 k-points, 8 steps) to 24 s (288 k-points, 5 steps) on 16 vCPUs (AMD EPYC), summing to 61 s.", "r²SCAN+rVV10 single point with band energies, 3 runs (9 atoms, 135 k-points): from 9 s (bands at 193 k-points) to 14 s (bands at 56 k-points) on 16 vCPUs (AMD EPYC), summing to 34 s.", "r²SCAN+rVV10 single point with density of states (9 atoms, 72 k-points, 576-point k-mesh for the density of states): 13 s on 16 vCPUs (AMD EPYC).", "r²SCAN+rVV10+SOC single point with density of states (9 atoms, 72 k-points, 576-point k-mesh for the density of states): 45 s on 16 vCPUs (AMD EPYC).", "r²SCAN+rVV10+SOC single point with band energies (9 atoms, 72 k-points, bands at 12 k-points): 17 s on 16 vCPUs (AMD EPYC).", "Together these used 51 vCPU-minutes."]}}